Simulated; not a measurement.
{"formula": "HfFeSi2", "space_group": "Immm", "property": "relaxed structure and formation energy", "method": {"name": "r²SCAN", "program": "dft", "known_error": "On magnetic metals in our tests, it missed measured formation enthalpies by 0.08 eV per atom and volumes by 2% on average. Its competing phases and elements may have used one too. Put on one zero, their energies agreed within 0.13 meV per atom in nine of ten, but about one magnetic run in fifty ended in another state."}, "notes": ["A learned potential took the relaxation's first steps, and DFT finished it. No distortion of lower symmetry was looked for, except any that an order of spins or orbitals brings, so the crystal may be unstable against one.", "The values with spin–orbit coupling rest on a further run, with no atom moved and the spins started along c. All the others leave it out.", "The hull is built from a list of measured and predicted phases of these elements, in the same method. Most of those were relaxed by a learned potential and then loosely by DFT, which in a few left the potential's cell as it was.", "In our tests the cohesive energies of 22 transition metals missed by 0.4 eV per atom on average, and a compound carries its elements' errors in proportion.", "The states at the Fermi level are averaged over about 0.1 eV.", "A label such as Hf1 counts that element's sites, in the structure's order.", "The formation energy is relative to hcp Hf, ferromagnetic bcc Fe and diamond Si.", "Our list of phases has no other structure of this formula, so none was compared.", "r²SCAN puts the magnetic metals Cr, Fe and Co too low in energy beside many of their compounds, so one that has been made can seem unstable, most of all where that element is among its competing phases. In our tests, the formation energies of CoSb, Co₂P, Zr₂Co, HfCo₂, FeGe, FeSi and Cr₃Si lay about 0.1 to 0.2 eV per atom above measured ones, but those of Pt's alloys with Cr or Fe (CrPt₃, FePt, FePt₃ and Fe₃Pt) lay about as far below.", "r²SCAN can give a metal moments that are too large, or that the real one lacks, and can choose the wrong order."], "caution": "Some of these results are doubtful; see the notes after them.", "structure": {"cell": {"a": 5.048, "b": 7.787, "c": 17.048}, "sites": [["Hf", "4i", 0, 0, 0.1418], ["Hf", "8l", 0, 0.261, 0.4056], ["Fe", "4g", 0, 0.2535, 0], ["Fe", "8k", 0.25, 0.25, 0.25], ["Si", "4e", 0.2566, 0, 0], ["Si", "4f", 0.2599, 0.5, 0], ["Si", "4i", 0, 0, 0.3001], ["Si", "4j", 0.5, 0, 0.2114], ["Si", "8l", 0, 0.3506, 0.1358]], "relaxed_in": "r²SCAN", "before_relaxation": {"source": "a calculated one from the Materials Project", "space_group": "Immm", "cell": {"a": 5.104, "b": 7.657, "c": 16.84}, "sites": [["Hf", "4i", 0, 0, 0.142], ["Hf", "8l", 0, 0.2625, 0.4039], ["Fe", "4g", 0, 0.2547, 0], ["Fe", "8k", 0.25, 0.25, 0.25], ["Si", "4e", 0.2532, 0, 0], ["Si", "4f", 0.257, 0.5, 0], ["Si", "4i", 0, 0, 0.2975], ["Si", "4j", 0.5, 0, 0.2158], ["Si", "8l", 0, 0.3487, 0.1399]]}}, "values": {"formation_energy_eV_per_atom": -0.578, "energy_above_hull_meV_per_atom": 2, "cohesive_energy_eV_per_atom": 5.67, "band_gap_eV": 0.0, "states_at_fermi_level_per_eV_per_atom": 0.41, "unenhanced_sommerfeld_coefficient_mJ_per_K2_per_mol_of_atoms": 0.97, "density_g_per_cm3": 8.64, "volume_Å3_per_atom": 13.96, "magnetic_order": "antiferromagnetic", "kind_of_order_is_decided_in_this_method": false, "net_moment_μB_per_formula_unit": 0.0, "formation_energy_with_spin_orbit_eV_per_atom": -0.578, "band_gap_with_spin_orbit_eV": 0.0, "states_at_fermi_level_with_spin_orbit_per_eV_per_atom": 0.41, "dimensions_of_bonding": 3, "is_polar": false, "nearest_neighbours_Å": {"Fe–Si": 2.32, "Si–Si": 2.33, "Hf–Si": 2.7}, "neighbours": {"Hf1": "7 Si at 2.70 to 2.79 Å, 6 Fe (4 at 2.96 and 2 at 3.12 Å) and 4 Hf at 3.24 Å", "Hf2": "8 Si at 2.71 to 2.86 Å, 4 Fe (2 at 2.94 and 2 at 3.00 Å) and 3 Hf (1 at 3.22 and 2 at 3.24 Å)", "Fe1": "6 Si (2 at 2.32, 2 at 2.36 and 2 at 2.43 Å) and 6 Hf (4 at 3.00 and 2 at 3.12 Å) [icosahedron]", "Fe2": "6 Si (2 at 2.41, 2 at 2.45 and 2 at 2.47 Å), 2 Fe at 2.52 Å and 4 Hf (2 at 2.94 and 2 at 2.96 Å) [icosahedron]", "Si1": "2 Fe at 2.36 Å, 2 Si at 2.46 and 2.59 Å and 6 Hf (2 at 2.74 and 4 at 2.75 Å)", "Si2": "2 Fe at 2.32 Å, 2 Si at 2.42 and 2.62 Å and 4 Hf at 2.86 Å", "Si3": "4 Fe at 2.47 Å, 3 Hf (1 at 2.70 and 2 at 2.71 Å) and 6 Si (2 at 2.94 and 4 at 2.99 Å)", "Si4": "4 Fe at 2.41 Å, 4 Hf (2 at 2.73 and 2 at 2.79 Å) and 4 Si (2 at 2.85 and 2 at 2.94 Å) [distorted icosahedron]", "Si5": "6 Si (1 at 2.33 and 5 at 2.85 to 2.99 Å), 3 Fe (1 at 2.43 and 2 at 2.45 Å) and 3 Hf (1 at 2.73 and 2 at 2.76 Å) [distorted icosahedron]"}, "lowest_mixture_of_other_formulas": [{"formula": "HfFe2Si2", "space_group": "Pbcm", "share_of_atoms": 0.417, "formation_energy_eV_per_atom": -0.535, "structure_is_from": "the Materials Project"}, {"formula": "HfSi", "space_group": "Pnma", "share_of_atoms": 0.333, "formation_energy_eV_per_atom": -0.857, "structure_is_from": "the Materials Project"}, {"formula": "FeSi2", "space_group": "Cmce", "share_of_atoms": 0.25, "formation_energy_eV_per_atom": -0.284, "structure_is_from": "the Materials Project"}], "energy_above_that_mixture_meV_per_atom": 2}, "notes_on_the_results": {"notes": ["The relaxed crystal is itself among the listed phases, one from the Materials Project, and the Materials Project or the COD lists a sample in its space group.", "The magnetic order is undecided, since the lowest states are too close to rank with confidence."]}, "run_times": {"relaxation_and_ground_state": ["r²SCAN single point (24 atoms, 36 k-points, spin-polarised): 38 s on 4 vCPUs (AMD EPYC).", "r²SCAN single point, 30 runs: from 10 s (24 atoms, 135 k-points, light settings) to 3.4 min (48 atoms, 120 k-points, spin-polarised, light settings) on 16 vCPUs (AMD EPYC), summing to 30 min.", "r²SCAN relaxation, 9 runs: from 24 s (24 atoms, 135 k-points, 6 steps) to 4.6 min (48 atoms, 60 k-points, spin-polarised, 7 steps) on 16 vCPUs (AMD EPYC), summing to 17 min.", "r²SCAN single point (24 atoms, 135 k-points, spin-polarised, light settings): 1.9 min on 16 vCPUs (AMD EPYC).", "r²SCAN single point with band energies (48 atoms, 160 k-points, bands at 100 k-points, spin-polarised): 3.5 min on 16 vCPUs (AMD EPYC).", "r²SCAN single point with density of states (48 atoms, 30 k-points, 240-point k-mesh for the density of states, spin-polarised): 2.1 min on 16 vCPUs (AMD EPYC).", "r²SCAN+SOC single point with density of states (48 atoms, 30 k-points, 240-point k-mesh for the density of states): 58 min on 16 vCPUs (AMD EPYC).", "Together these used 30 vCPU-hours."]}}